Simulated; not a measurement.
{"formula": "Ag4AuO4", "space_group": "I4/m", "property": "plasma frequency and Fermi velocity", "method": {"name": "r²SCAN", "program": "The DFT code and BoltzTraP2 26.3.1", "known_error": "In our tests on 28 metals, its plasma frequencies missed the measured ones by 13% in the median and were mostly too high, most of all in the magnets Fe and FeSn, at 1.7 and 2.6 times the measured."}, "notes": ["BoltzTraP2 interpolated the bands from 644 irreducible k-points. The sums over the Fermi surface are at 300 K, without spin–orbit coupling. The plasma frequency is Drude's, unscreened. All electrons are taken to have one mean free path λ, which isn't calculated. Correlations that make electrons heavier are left out."], "values": {"plasma_frequency_eV": 2.42, "rms_fermi_velocity_1e5_m_per_s": 2.6, "resistivity_times_mean_free_path_1e-16_ohm_m2": 23.2, "lowest_plasma_frequency_eV": 1.42, "highest_plasma_frequency_eV": 3.67, "resistivity_times_mean_free_path_along_best_axis_1e-16_ohm_m2": 10.6, "resistivity_times_mean_free_path_along_worst_axis_1e-16_ohm_m2": 56.9}, "structure": {"cell": {"a": 7.434, "c": 4.446}, "sites": [["Ag", "8h", 0.2255, 0.4208, 0], ["Au", "2a", 0, 0, 0], ["O", "8h", 0.0675, 0.7368, 0]], "relaxed_in": "r²SCAN", "starting_structure": "a calculated one from the Alexandria database"}, "ground_state": {"method": "r²SCAN", "program": "dft", "energy_above_hull_meV_per_atom": 53, "magnetic_order": "none"}, "notes_on_the_results": {"notes": ["The plasma frequency is 1.42 eV in the ab plane and 3.67 along c, with a root mean square of 2.42. On their own k-mesh, these sums have 0.45 states per eV and atom at the Fermi level.", "The resistivity times λ is 56.9 × 10⁻¹⁶ Ω m² in the ab plane and 10.6 along c, with a harmonic mean of 23.2."]}, "run_times": {"this_property": ["r²SCAN single point with band energies (9 atoms, 360 k-points, bands at 112 k-points): 15 s on 4 vCPUs (AMD EPYC).", "r²SCAN single point with band energies, 4 runs (9 atoms, 360 k-points): from 7 s (bands at 320 k-points) to 9 s (bands at 644 k-points) on 16 vCPUs (AMD EPYC), summing to 33 s.", "BoltzTraP2, band interpolation and Boltzmann transport, 3 runs (9 atoms, 4 bands): from 2 s (112 irreducible k-points) to 3 s (644 irreducible k-points) on 4 vCPUs (Intel Xeon), summing to 8 s.", "Together these used 10 vCPU-minutes."]}}